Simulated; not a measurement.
{"formula": "HfMnRu2", "space_group": "Fm-3m", "property": "optical response and colour of a metal", "method": {"name": "r²SCAN", "program": "dft", "known_error": "In our tests on 21 metals, its reflectance near 633 nm missed the measured one by 4 percentage points in the median, but by 19 to 28 in copper, TiN and AuAl₂, and in an earlier test by 38 in VN."}, "notes": ["The spectrum is that of independent particles, without local fields or spin–orbit coupling. The free electrons' damping isn't calculated, but taken as 0.1 eV. The transitions between bands are smeared by 0.1 eV, and their lifetimes, which would smooth peaks and dips, are left out.", "A reflectance is a flat surface's at normal incidence, and the colour is that of its mirror reflection in daylight. They and ε are means over polarisations. The film is free-standing and has that mean ε, and the sunlight is AM1.5G. The sphere is far smaller than the wavelength, and a value for a range is a mean over photon energy. The dip is the lowest clear local minimum from 390 to 750 nm, and its place is only rough.", "These are the figures of the magnetic order that is given, and can change much with that order. The plasma energy and colour can be far off if the moments are false. Its magnetic order, with its orbitals, has less symmetry than the structure, and so adds to any difference between polarisations. Domains, or warmth, would average that part out.", "The lowest plasmon is taken as the first energy at which ε₁ rises through zero with an ε₂ under 2, or under 5 if that zero is sharp. The strongest peak of energy loss can lie far higher. Over 8 eV ε₁ often grazes zero, so the plasmon can be many eV wide, and another zero could have counted. Its energy hasn't been tested against measurement.", "The remaining notes are on the crystal's structure and ground state.", "r²SCAN can give a metal moments that are too large, or that the real one lacks, and can choose the wrong order."], "caution": "The crystal's structure or ground state is in some doubt; see the notes after the results.", "values": {"unscreened_plasma_energy_of_free_electrons_eV": 3.48, "polarisation_of_plasmon_and_onset": "in the direction in which the crystal conducts best", "lowest_plasmon_eV": 14.33, "interband_onset_eV": null, "reflectance_percent": {"450 nm": 50, "550 nm": 51, "633 nm": 50, "650 nm": 51}, "permittivity_at_633_nm": {"ε1": 3.5, "ε2": 19}, "dip_in_reflectance": {"wavelength_nm": 480, "reflectance_percent": 49}, "interband_ε2": {"0.5 eV": 92, "0.75 eV": 66, "1 eV": 56, "1.25 eV": 41, "1.5 eV": 26, "2 eV": 20, "3 eV": 22, "5 eV": 13}, "colour_CIELAB": {"L*": 77, "a*": 1, "b*": 1, "C*": 1}, "sunlight_absorbed_by_an_opaque_piece_percent": 40, "daylight_through_a_10_nm_film_percent": 22, "width_of_hyperbolic_range_eV": null, "absorption_of_a_small_sphere_in_water_um2_per_um3": {"400 to 700 nm": 12, "700 to 1350 nm": 4.6}, "mean_interband_ε2_from_800_to_2500_nm": 54}, "structure": {"cell": {"a": 6.254}, "sites": [["Hf", "4a", 0, 0, 0], ["Mn", "4b", 0.5, 0.5, 0.5], ["Ru", "8c", 0.25, 0.25, 0.25]], "relaxed_in": "r²SCAN", "starting_structure": "a calculated one from the Alexandria database"}, "ground_state": {"method": "r²SCAN", "program": "dft", "energy_above_hull_meV_per_atom": 51, "magnetic_order": "antiferromagnetic"}, "notes_on_the_results": {"notes": ["The free electrons' plasma energy is 3.48 eV (3.7 at 37° from a, 3.7 at 38° from b and 3.1 at 55° from c). The plasmon is given for light polarised in the direction in which the crystal conducts best. That polarisation's ε₁ first rises through zero at 1.84 eV, but with an ε₂ of 18 that is too damped to count as a plasmon. The lowest zero that is sharp, or has little loss, is the plasmon at 14.33 eV.", "For light polarised in the direction in which the crystal conducts best, the ε₂ of the transitions between bands is already over 1 at 0.3 eV, the lowest energy that is looked at, so no onset is given. A clear window, in which it stays under 1 just above the plasmon, is looked for only where the plasmon lies under 5 eV.", "At 633 nm, depending on the polarisation, the reflectance runs from 49 to 52%, a contrast of 3 points.", "The absorption of a small sphere of it in water has no strong, clear peak between 0.5 and 5 eV, but rises to 40 μm² per μm³ by 5 eV. The sphere's plasmon needs ε₁ near −3.5 and a small ε₂.", "From 0.33 eV to 0.59 eV, ε₁ is negative for one polarisation and positive for another, and that is the widest of several such stretches. But to count as hyperbolic it has to be larger in size than ε₂ in both, and no such range is 0.05 eV wide. Within that stretch it comes nearest at 0.46 eV, where ε is −36 + 110i at 35° from b and 15 + 110i at 55° from c.", "The order of its spins splits polarisations that the structure makes alike, so its contrast between polarisations and any hyperbolic range may owe something to that order, and aren't given as values.", "The remaining notes are on the crystal's structure and ground state.", "In its magnetic order, a distortion strains the crystal by up to 0.4%, which is averaged out in the structure that is given."]}, "run_times": {"this_property": ["r²SCAN single point with independent-particle optics (8 atoms, 864 k-points, 152 bands, k·p interpolation between the k-points, spin-polarised): 76 s on 16 vCPUs (Intel Xeon)."]}}